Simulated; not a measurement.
{"formula": "KCoCdH6", "space_group": "P312", "property": "spin–orbit splittings at the band edges", "method": {"name": "r²SCAN with spin–orbit coupling", "program": "dft", "known_error": "In our tests on 11 semiconductors with no atom heavier than tellurium, r²SCAN's split-off energies were typically 5% under the measured ones (in Carrier and Wei, arXiv:cond-mat/0403409), while its gaps are usually too narrow, and its spin splittings have had only one test against measurement (Sakano et al., arXiv:1205.3005)."}, "notes": ["The bands, and so the gap, were made self-consistent with spin–orbit coupling, with no atom moved.", "Coordinates of k are in the reciprocal axes of the conventional cell.", "The remaining notes are on the crystal's structure and ground state.", "The gap in r²SCAN is typically 20 to 30% too narrow, by our tests.", "r²SCAN puts the magnetic metals Cr, Fe and Co too low in energy beside many of their compounds, so this crystal's energy above the hull may be too high."], "structure": {"cell": {"a": 4.724, "c": 5.567}, "sites": [["K", "1a", 0, 0, 0], ["Co", "1d", "1/3", "2/3", 0.5], ["Cd", "1f", "2/3", "1/3", 0.5], ["H", "6l", 0.0811, 0.4126, 0.3271]], "relaxed_in": "r²SCAN", "starting_structure": "a calculated one from the Alexandria database"}, "values": {"r²SCAN_gap_without_the_coupling_eV": 2.24, "r²SCAN_gap_with_the_coupling_eV": 2.19, "valence_top_at": "near k = (0.33, 0.33, 0.08)", "conduction_bottom_at": "near k = (0.33, 0.33, 0.42)", "valence_spin_splitting_meV": 86, "conduction_spin_splitting_meV": 10}, "ground_state": {"method": "r²SCAN", "program": "dft", "energy_above_hull_meV_per_atom": 6, "magnetic_order": "none"}, "notes_on_the_results": {"notes": ["Without the coupling, neither edge is a threefold level that lies clear of the other bands, so no split-off energy is given.", "Spins at the valence edge: the band's two branches lie 86 meV apart, with their spins along [0 0 1]. The edge is a valley away from the k-points at which time reversal makes them meet, so it has no linear coefficient. Of such points the band comes nearest to the edge at L, 63 meV lower, near which its branches part by 2αk, with α of 0.15 eV Å roughly along [0 1 0] and next to nothing across it.", "Spins at the conduction edge: the band's two branches lie 10 meV apart, with their spins along [0 0 1]. The edge is a valley away from the k-points at which time reversal makes them meet, so it has no linear coefficient."]}, "run_times": {"this_property": ["r²SCAN+SOC single point with band energies (9 atoms, 100 k-points, with a search for the band edges over many further k-points): 14 s on 16 vCPUs (Intel Xeon)."]}}